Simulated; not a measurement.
{"formula": "TlVO2F2", "space_group": "P2_1/m", "property": "Bader charges", "method": {"name": "r²SCAN, with Bader's analysis of the density", "program": "our DFT code", "known_error": "In our tests on over 100 crystals, our DFT code's and VASP's mean charges of an element differed by 0.01 e in the median, and by about 0.3 e at most, in perchlorates, where our DFT code's match a calculation with all the electrons."}, "notes": ["Sites are numbered by element in the order of the structure's list, and are given only where an element's atoms differ by 0.05 e or more.", "A Bader charge is not an oxidation state: in a salt it's usually smaller, and in an alloy it also counts how the atoms share the space.", "Our own script averages the atoms' charges, and gives any maximum of the density on a bond between two like atoms of a non-metal or metalloid to those atoms.", "The values leave out spin–orbit coupling.", "The remaining notes are on the crystal's structure and ground state.", "The gap in r²SCAN is typically 20 to 30% too narrow, by our tests."], "structure": {"cell": {"a": 7.017, "b": 3.536, "c": 8.048, "beta": 105.28}, "sites": [["Tl", "2e", 0.1225, 0.25, 0.2631], ["V", "2e", 0.3681, 0.25, 0.8278], ["O", "2e", 0.2157, 0.25, 0.642], ["O", "2e", 0.588, 0.25, 0.1139], ["F", "2e", 0.1695, 0.25, 0.9475], ["F", "2e", 0.6006, 0.25, 0.7574]], "relaxed_in": "r²SCAN", "starting_structure": "a calculated one, made by putting other elements into a structure from the Materials Project or the Crystallography Open Database and relaxing it with the learned potential PET-OMat"}, "values": {"mean_charges_e": {"Tl": 0.91, "V": 2.38, "O": -0.93, "F": -0.71}, "charges_of_unlike_sites_e": {"O1": -0.8, "O2": -1.06}, "mean_basin_volumes_Å3": {"Tl": 27.9, "V": 6.5, "O": 15.2, "F": 14.1}}, "ground_state": {"method": "r²SCAN", "program": "our DFT code", "energy_above_hull_meV_per_atom": 19, "magnetic_order": "none"}, "notes_on_the_results": {"notes": ["The basins leave out 3% of the cell, where the density is under 0.001 electrons per bohr³.", "The remaining notes are on the crystal's structure and ground state.", "Another structure of this formula, one built by analogy with a form of LiVO₂F₂, in space group P2_1/c, lies 13 meV per atom below the crystal."]}, "run_times": {"this_property": ["Our DFT code, r²SCAN single point with Bader charges (12 atoms, 210 k-points): 30 s on 4 vCPUs (Intel Xeon)."]}}